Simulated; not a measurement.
{"formula": "BaCaSbI", "space_group": "R-3m", "property": "relaxed structure and formation energy", "method": {"name": "r²SCAN+rVV10", "program": "dft", "known_error": "On layered crystals in our tests, it missed measured formation enthalpies by 0.08 eV per atom and volumes by 1.9% on average. Its competing phases and elements may have used any of our builds. Put on one zero, their energies agreed within 0.13 meV per atom in nine of ten, but about one magnetic run in fifty ended in another state."}, "notes": ["The values with spin–orbit coupling rest on a further run, with no atom moved. All the others leave it out.", "The hull is built from a list of measured and predicted phases of these elements, in the same method. Most of those were relaxed by a learned potential and then loosely by DFT, which in a few left the potential's cell as it was.", "The formation energy is relative to bcc Ba, fcc Ca, rhombohedral Sb and solid I₂.", "Our list of phases has no other structure of this formula, so none was compared.", "The gap in r²SCAN+rVV10 is typically 20 to 30% too narrow, by our tests.", "With spin–orbit coupling a gap in r²SCAN+rVV10 is usually too narrow, so it needn't be nearer the real one than the gap without."], "structure": {"cell": {"a": 5.21, "c": 43.237}, "sites": [["Ba", "6c", 0, 0, 0.0962], ["Ca", "6c", 0, 0, 0.3068], ["Sb", "6c", 0, 0, 0.381], ["I", "6c", 0, 0, 0.1994]], "relaxed_in": "r²SCAN+rVV10", "before_relaxation": {"source": "a calculated one from the Alexandria database", "space_group": "R-3m", "cell": {"a": 5.205, "c": 46.947}, "sites": [["Ba", "6c", 0, 0, 0.0906], ["Ca", "6c", 0, 0, 0.3088], ["Sb", "6c", 0, 0, 0.378], ["I", "6c", 0, 0, 0.2057]]}}, "values": {"formation_energy_eV_per_atom": -1.554, "energy_above_hull_meV_per_atom": 41, "cohesive_energy_eV_per_atom": 3.73, "band_gap_eV": 2.11, "gap_is_direct": false, "least_direct_gap_eV": 2.18, "density_g_per_cm3": 4.18, "volume_Å3_per_atom": 42.34, "magnetic_order": "none", "formation_energy_with_spin_orbit_eV_per_atom": -1.548, "band_gap_with_spin_orbit_eV": 1.95, "least_direct_gap_with_spin_orbit_eV": 2.06, "dimensions_of_bonding": 2, "is_polar": false, "nearest_neighbours_Å": {"Ca–Sb": 3.14, "Ba–I": 3.42}, "neighbours": {"Ba": "3 I at 3.42 Å and 3 Sb at 3.67 Å", "Ca": "4 Sb (3 at 3.14 and 1 at 3.21 Å) and 3 Ca at 3.78 Å", "Sb": "4 Ca (3 at 3.14 and 1 at 3.21 Å) and 3 Ba at 3.67 Å", "I": "3 Ba at 3.42 Å [IBa₃ trigonal pyramid]"}, "lowest_mixture_of_other_formulas": [{"formula": "Ca8Sb5I", "space_group": "I-4", "share_of_atoms": 0.438, "formation_energy_eV_per_atom": -1.315, "structure_is_from": "Alexandria"}, {"formula": "Ba2SbI", "space_group": "R-3m", "share_of_atoms": 0.375, "formation_energy_eV_per_atom": -1.67, "structure_is_from": "OQMD"}, {"formula": "BaI2", "space_group": "Pnma", "share_of_atoms": 0.188, "formation_energy_eV_per_atom": -2.096, "structure_is_from": "the Materials Project"}], "energy_above_that_mixture_meV_per_atom": 41}, "notes_on_the_results": {"notes": ["DFT reaches this structure both by itself and after a learned potential has taken the relaxation's first steps. No distortion of lower symmetry was looked for, except any that an order of spins or orbitals brings, so the crystal may be unstable against one.", "Through its 3 I, Ba shares corners with 6 Ba (Ba–I–Ba 99°). That count leaves out Ca and Sb.", "The strongest bonds, judged by their lengths, form layers, and the shortest contact between those is I–I at 4.13 Å.", "No moments survive from a start with parallel spins.", "The band gap is indirect, from Γ to the zone-boundary point k = (0, 0.5, 1). The least direct gap lies at the zone-boundary point k = (0, 0.5, 1). Here k is in the reciprocal axes of the conventional cell."]}, "run_times": {"relaxation_and_ground_state": ["The learned potential PET-MAD, first guess at the structure, which DFT may not use (8 atoms): 12 s on 4 vCPUs (Intel Xeon).", "r²SCAN+rVV10 single point, 3 runs (8 atoms): from 9 s (25 k-points) to 17 s (49 k-points, spin-polarised) on 4 vCPUs (Intel Xeon), summing to 42 s.", "r²SCAN+rVV10 relaxation, 3 runs (8 atoms): from 10 s (25 k-points, 2 steps) to 26 s (49 k-points, 7 steps) on 4 vCPUs (Intel Xeon), summing to 49 s.", "r²SCAN+rVV10 relaxation (8 atoms, 121 k-points, 2 steps): 6 s on 16 vCPUs (Intel Xeon).", "r²SCAN+rVV10 single point with band energies, 2 runs (8 atoms, 49 k-points): 18 s (bands at 25 k-points) and 22 s (bands at 40 k-points) on 4 vCPUs (Intel Xeon).", "r²SCAN+rVV10+SOC single point with band energies, 2 runs (8 atoms, 25 k-points): 10 s (bands at 9 k-points) and 12 s (with a search for the band edges over many further k-points) on 16 vCPUs (Intel Xeon).", "Together these used 17 vCPU-minutes."]}}